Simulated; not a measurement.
{"formula": "C8H24AuIP2", "space_group": "Cmcm", "property": "Bader charges", "method": {"name": "r²SCAN+rVV10, with Bader's analysis of the density", "program": "our DFT code", "known_error": "In our tests on over 100 crystals, our DFT code's and VASP's mean charges of an element differed by 0.01 e in the median, and by about 0.3 e at most, in perchlorates, where our DFT code's match a calculation with all the electrons."}, "notes": ["Sites are numbered by element in the order of the structure's list, and are given only where an element's atoms differ by 0.05 e or more.", "A Bader charge is not an oxidation state: in a salt it's usually smaller, and in an alloy it also counts how the atoms share the space.", "Our own script averages the atoms' charges, and gives any maximum of the density on a bond between two like atoms of a non-metal or metalloid to those atoms.", "The values leave out spin–orbit coupling.", "The remaining notes are on the crystal's structure and ground state.", "In a crystal of molecules, the gap in r²SCAN+rVV10 was typically 35 to 45% narrower than by G₀W₀ in our tests.", "With spin–orbit coupling a gap in r²SCAN+rVV10 is usually too narrow, so it needn't be nearer the real one than the gap without."], "structure": {"cell": {"a": 10.907, "b": 20.397, "c": 7.392}, "sites": [["Au", "4c", 0, 0.0701, 0.25], ["C", "8g", 0.1266, 0.9923, 0.25], ["C", "8g", 0.1508, 0.2304, 0.25], ["C", "16h", 0.2693, 0.1288, 0.0562], ["P", "8g", 0.1705, 0.1426, 0.25], ["H", "8g", 0.2225, 0.0071, 0.25], ["H", "8g", 0.2422, 0.2526, 0.25], ["H", "16h", 0.1012, 0.245, 0.1286], ["H", "16h", 0.108, 0.0374, 0.6306], ["H", "16h", 0.149, 0.3406, 0.5718], ["H", "16h", 0.2198, 0.1429, 0.5662], ["H", "16h", 0.2044, 0.4226, 0.5465], ["I", "4c", 0, 0.7888, 0.25]], "relaxed_in": "r²SCAN+rVV10", "starting_structure": "a calculated one from the Materials Project"}, "values": {"mean_charges_e": {"Au": 0.21, "C": -0.58, "P": 1.98, "H": 0.05, "I": -0.73}, "charges_of_unlike_sites_e": {"C1": -0.2, "C2": -0.74, "C3": -0.7, "H1": -0.02, "H2": 0.08, "H3": 0.07, "H4": 0.03, "H5": 0.06, "H6": 0.08, "H7": 0.04}, "mean_basin_volumes_Å3": {"Au": 24.1, "C": 12.2, "P": 10.1, "H": 6.4, "I": 53.4}}, "ground_state": {"method": "r²SCAN+rVV10", "program": "our DFT code", "energy_above_hull_meV_per_atom": 55, "magnetic_order": "none"}, "notes_on_the_results": {"notes": ["The basins leave out 15% of the cell, where the density is under 0.001 electrons per bohr³."]}, "run_times": {"this_property": ["Our DFT code, r²SCAN+rVV10 single point with Bader charges (72 atoms, 48 k-points): 38 s on 16 vCPUs (Intel Xeon)."]}}